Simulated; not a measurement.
{"formula": "Ni8PtB2", "space_group": "C2/m", "property": "plasma frequency and Fermi velocity", "method": {"name": "r²SCAN", "program": "The DFT code and BoltzTraP2 26.3.1", "known_error": "In our tests on 28 metals, its plasma frequencies missed the measured ones by 13% in the median and were mostly too high, most of all in the magnets Fe and FeSn, at 1.7 and 2.6 times the measured."}, "notes": ["BoltzTraP2 interpolated the bands from 3938 irreducible k-points. The sums over the Fermi surface are at 300 K, without spin–orbit coupling. The plasma frequency is Drude's, unscreened. All electrons are taken to have one mean free path λ, which isn't calculated. Correlations that make electrons heavier are left out.", "These are the figures of the magnetic order that is given, and can change much with that order."], "caution": "The crystal's structure or ground state is in some doubt; see the notes after the results.", "values": {"plasma_frequency_eV": 3.04, "rms_fermi_velocity_1e5_m_per_s": 2.17, "resistivity_times_mean_free_path_1e-16_ohm_m2": 13.3, "lowest_plasma_frequency_eV": 2.78, "highest_plasma_frequency_eV": 3.47, "resistivity_times_mean_free_path_along_best_axis_1e-16_ohm_m2": 10.8, "resistivity_times_mean_free_path_along_worst_axis_1e-16_ohm_m2": 15.5, "spin_polarisation_of_current_percent": 20}, "structure": {"cell": {"a": 6.309, "b": 9.413, "c": 3.9, "beta": 103.34}, "sites": [["Ni", "4g", 0, 0.2592, 0], ["Ni", "4i", 0.3981, 0, 0.2089], ["Ni", "8j", 0.2001, 0.1327, 0.585], ["Pt", "2a", 0, 0, 0], ["B", "4h", 0, 0.3181, 0.5]], "relaxed_in": "r²SCAN", "starting_structure": "a calculated one from the Alexandria database"}, "ground_state": {"method": "r²SCAN", "program": "dft", "energy_above_hull_meV_per_atom": 98, "magnetic_order": "ferromagnetic", "kind_of_order_is_decided_in_this_method": false}, "notes_on_the_results": {"notes": ["The plasma frequency is 3.47 eV at 18° from [10−1], 2.82 along b and 2.78 at 9° from [101], with a root mean square of 3.04.", "The resistivity times λ is 10.8 × 10⁻¹⁶ Ω m² at 16° from [10−1], 14.7 at 12° from [101] and 15.5 along b, with a harmonic mean of 13.3.", "The mean plasma frequency is 2.36 eV for the majority spin and 1.92 eV for the minority spin, which add in squares. In these sums the two spins have 0.33 and 0.44 states per eV and atom, with root-mean-square velocities of 2.57 and 1.81 × 10⁵ m/s. With one relaxation time, the current's spin polarisation is 20%, in favour of the majority spin.", "The remaining notes are on the crystal's structure and ground state.", "The magnetic order is undecided, since the lowest states are too close to rank with confidence. DFT often gives a metal weak moments that the real one lacks, so this one's may not be real.", "The moments vanish in a run with spin–orbit coupling, so the magnetic order that is given may exist only without it."]}, "run_times": {"this_property": ["r²SCAN single point with band energies, 18 runs (11 atoms, 896 k-points, spin-polarised): from 25 s (bands at 191 k-points) to 1.8 min (bands at 294 k-points) on 16 vCPUs, summing to 14 min.", "BoltzTraP2, band interpolation and Boltzmann transport, 3 runs (11 atoms, 20 bands): from 13 s (191 irreducible k-points) to 28 s (1,412 irreducible k-points) on 4 vCPUs (AMD EPYC), summing to 55 s.", "BoltzTraP2, band interpolation and Boltzmann transport (11 atoms, 20 bands, 3,938 irreducible k-points): 43 s on 32 vCPUs (AMD EPYC).", "Together these used 4.3 vCPU-hours."]}}